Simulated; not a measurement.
{"formula": "EuZn", "space_group": "Pm-3m", "property": "orbital make-up of the electronic states", "method": {"name": "r²SCAN, with Löwdin's projections of the states", "program": "our DFT code", "known_error": "In our tests on 61 crystals, our DFT code and VASP agreed within 0.05 eV on a centre and 1 point on a share nine times in ten, but another choice of orbitals often changes a share by 10 to 60% of itself, and typically moves a centre by 0.1 eV, or by 0.3 for an early metal's d and 0.7 for a metal's p."}, "notes": ["Our DFT code projects the states on free atoms' orbitals, made orthogonal by Löwdin's method, and our own script averages over energy, so counts and shares are approximate.", "A shell's centre is the mean energy of the middle 80% of its filled states, over all its element's atoms, and its marks are the means around their 10% and 90% points. Its count includes its share of the bonds, so a formally empty shell has one too.", "In our tests against measurement (in arXiv:1505.05245 and arXiv:2007.11150), r²SCAN put the d states of Zn and Cd 1.6 to 3.2 eV too high.", "Energies are from the Fermi level, and states are counted down to −12 eV, or −17 for Eu 5d and Zn 3d. A shell may have gaps between its marks, so its centre is a mean and needn't be a level. Weight in a distant band can pull a mark far out, and the centre too.", "Densities of states are of both spins, and are converged to about 5%, except beside narrow peaks and in dips. Those at the Fermi level are averaged over about 0.1 eV, so beside a steep edge they take in its tail.", "The rest of the states lies in shells that aren't named, such as most elements' outer s, or in no orbital, as between the atoms. Most metals' empty p shells aren't projected on, so their neighbours' counts and shares take in part of that weight.", "The d shell of Eu is wide enough to take in part of the neighbours' states, so its weight in the filled states and at the Fermi level can be too high.", "These states are calculated without spin–orbit coupling, which would split Eu 4f.", "The remaining notes are on the crystal's structure and ground state.", "r²SCAN puts Eu's filled 4f levels too high, which narrows the gap of a compound of divalent Eu or closes it, and its volume can be 5% too small.", "r²SCAN can choose the wrong magnetic order in a metal."], "caution": "The crystal's structure or ground state is in some doubt; see the notes after the results.", "structure": {"cell": {"a": 3.719}, "sites": [["Eu", "1a", 0, 0, 0], ["Zn", "1b", 0.5, 0.5, 0.5]], "relaxed_in": "r²SCAN", "starting_structure": "a measured one from the Crystallography Open Database"}, "values": {"filled_shells": {"Eu 5d": {"electrons_per_atom": 2.1, "centre_eV": -1.81, "lower_mark_eV": -4.4, "upper_mark_eV": -0.3}, "Eu 4f": {"electrons_per_atom": 6.8, "centre_eV": -0.47, "lower_mark_eV": -0.6, "upper_mark_eV": -0.3}, "Zn 3d": {"electrons_per_atom": 9.9, "centre_eV": -7.19, "lower_mark_eV": -7.3, "upper_mark_eV": -7.1}}, "states_at_the_fermi_level_per_eV_per_atom": 0.72, "mean_states_per_eV_per_atom_in_ranges_from_the_fermi_level": {"−1.5 to 0 eV": 2.9, "−0.3 to 0 eV": 1.44, "0 to 0.3 eV": 0.56, "0 to 1.5 eV": 0.66}, "shares_at_the_fermi_level_percent": {"Eu 5d": 43, "Eu 4f": 36, "the rest": 21}, "states_at_the_fermi_level_per_eV_per_atom_of_its_element": {"Eu 5d": 0.62, "Eu 4f": 0.51, "Zn 3d": 0.006}}, "ground_state": {"method": "r²SCAN", "program": "our DFT code", "energy_above_hull_meV_per_atom": 0, "magnetic_order": "antiferromagnetic"}, "notes_on_the_results": {"notes": ["Within 1.5 eV of the Fermi level the density of states, per eV and atom and averaged over about 0.1 eV, is highest (12.27) at −0.45 eV. It stays above half of that from −0.58 to −0.33 eV. Within 1.5 eV of the Fermi level it is lowest (0.25) at +1.45 eV.", "The remaining notes are on the crystal's structure and ground state.", "Its volume ends 7% smaller than in the measured structure from which it began, which is beyond the usual error.", "Learned potentials relaxed some other structures of this formula and put them higher, and DFT didn't calculate them, so one may still be lower.", "In its magnetic order, a distortion strains the crystal by up to 0.9%, which is averaged out in the structure that is given."]}, "run_times": {"this_property": ["Our DFT code, r²SCAN single point with density of states (4 atoms, 490 k-points, 3,042-point k-mesh for the density of states, spin-polarised): 14 s on 16 vCPUs (AMD EPYC)."]}}